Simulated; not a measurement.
{"formula": "MnIn2PaO6", "space_group": "R3", "property": "magnetic ground state among collinear orders", "method": {"name": "r²SCAN+U (U = 1.7 eV on Mn)", "program": "dft", "known_error": "On oxides and halides with a U in our tests, it told rightly whether a magnet has a net moment or is an antiferromagnet in 158 of 184, missed measured ordered moments by 0.3 μB on average, and gave an order to 10 of 11 that really have none."}, "notes": ["The moments are spins alone, and a site's is that within a sphere whose radius is about 0.4 of its atom's shortest bond.", "The values with spin–orbit coupling rest on a further run, with no atom moved and the spins started along c. All the others leave it out.", "The polarisation is averaged over about 0.1 eV.", "Moments that are too large can reverse the polarisation's sign, as they do in iron.", "Few compounds of Pa have been made, so a missing competing phase is likelier than usual.", "A partly filled 5f shell has several states in r²SCAN, and a calculation can end in one that is up to 0.1 eV per atom above the lowest, with another gap and another ranking of the magnetic orders.", "The moments on protactinium are the spins alone, without the orbital moment, which opposes the spin and is usually as large or larger. The real moments on protactinium, and their order, may be quite different, or they may vanish."], "caution": "Some of these results are doubtful; see the notes after them.", "values": {"magnetic_order": "ferromagnetic", "kind_of_order_is_decided_in_this_method": false, "net_moment_μB_per_formula_unit": 5.87, "magnetisation_T": 0.51, "site_moments_μB": {"Mn": 4.28, "Pa": 0.67}, "spin_polarisation_at_fermi_level_percent": 91, "with_spin_orbit": {"sizes_of_spin_moments_μB": {"Mn": 4.27, "Pa": 0.56}, "net_spin_moment_μB_per_formula_unit": 5.71}, "without_it_on_the_same_k_points": {"sizes_of_spin_moments_μB": {"Mn": 4.28, "Pa": 0.65}, "net_spin_moment_μB_per_formula_unit": 5.84}, "list_of_orders": [{"order": "parallel spins", "energy_meV_per_magnetic_atom": 0}, {"order": "spins opposed in half of the Mn–Pa pairs at 4.08 Å, none of the Mn–Mn pairs at 5.63 Å and none of the Mn–Pa pairs at 7.36 Å", "energy_meV_per_magnetic_atom": 2.6}, {"order": "spins opposed in 1/3 of the Mn–Pa pairs at 4.08 Å, 2/3 of the Mn–Mn pairs at 5.63 Å and all of the Mn–Pa pairs at 7.36 Å", "energy_meV_per_magnetic_atom": 2.6}, {"order": "Mn opposed to Pa (spins opposed in all of the Mn–Pa pairs at 4.08 Å, none of the Mn–Mn pairs at 5.63 Å and all of the Mn–Pa pairs at 7.36 Å)", "energy_meV_per_magnetic_atom": 6.8}]}, "structure": {"cell": {"a": 5.632, "c": 14.742}, "sites": [["Mn", "3a", 0, 0, 0], ["In", "3a", 0, 0, 0.2159], ["In", "3a", 0, 0, 0.7149], ["Pa", "3a", 0, 0, 0.4992], ["O", "9b", -0.0056, 0.7007, 0.6084], ["O", "9b", -0.0169, 0.2846, 0.1086]], "relaxed_in": "r²SCAN+U (U = 1.7 eV on Mn)", "starting_structure": "a calculated one from the Alexandria database"}, "ground_state": {"method": "r²SCAN+U", "program": "dft", "energy_above_hull_meV_per_atom": 192}, "notes_on_the_results": {"notes": ["By their coarse meshes of k-points, the list's energies can be several meV off.", "The magnetic order is undecided, since the lowest states are too close to rank with confidence. One of them has opposed spins and no net moment, and the values are for another.", "This is the lowest state found from ten collinear starts. The list's distances and energies, per Mn or Pa atom, are from rougher runs with fewer k-points, on the structure relaxed from parallel spins. With the full k-points, and relaxed only where that promised a gain, the best other state lies 2.7 meV per Mn or Pa atom higher. The list leaves out further states, from +3.7 up.", "The electrons with a U may settle in several states, and this is the lowest that a search found in this cell.", "r²SCAN puts the filled 5f levels of protactinium too high and the empty ones too low, which can close a gap, and then makes its magnetic order and spin polarisation unreliable.", "The crystal comes out as a metal with its U, which suits insulators: a U favours moments, and an order of charges or orbitals that would open a gap can be missed."]}}